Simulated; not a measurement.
{"formula": "K2S3O6", "space_group": "Pnma", "property": "effective masses", "method": {"name": "r²SCAN without spin–orbit coupling or phonons, as the bare bands' conductivity masses, averaged over each edge's carriers at 300 K", "program": "The DFT code and BoltzTraP2 26.3.1"}, "notes": ["A carrier's mass is the harmonic mean over directions.", "The distance to the next band is the least at one k-point, among the states within 0.1 eV of the edge.", "Values are capped at 50 mₑ. A heavier mass is only rough, and the interpolation's noise can make it far too light.", "The remaining notes are on the crystal's structure and ground state.", "The gap in r²SCAN is typically 20 to 30% too narrow, by our tests."], "caution": "Some of these results are doubtful; see the notes after them.", "values": {"electron_mass_mₑ": 5.4, "electron_masses_by_direction_mₑ": {"along b": 2.4, "along a": 14, "along c": 14}, "electron_density_of_states_mass_mₑ": 5.3, "effective_density_of_conduction_states_at_300_K_per_cm3": 3.1e+20, "conduction_bottom_at": "Γ", "distance_to_the_next_conduction_band_eV": 0.0, "hole_mass_mₑ": 6.0, "hole_masses_by_direction_mₑ": {"along b": 2.3, "along c": 27, "along a": "over 50"}, "hole_density_of_states_mass_mₑ": 6.8, "effective_density_of_valence_states_at_300_K_per_cm3": 4.5e+20, "valence_top_at": "Γ", "distance_to_the_next_valence_band_eV": 0.0}, "structure": {"cell": {"a": 9.819, "b": 5.726, "c": 13.688}, "sites": [["K", "4c", 0.1322, 0.25, 0.0906], ["K", "4c", 0.1766, 0.25, 0.7607], ["S", "4c", 0.0313, 0.25, 0.3216], ["S", "4c", 0.0929, 0.25, 0.4699], ["S", "4c", 0.3053, 0.25, 0.4697], ["O", "4c", 0.3255, 0.25, 0.5757], ["O", "4c", 0.3838, 0.25, 0.1651], ["O", "8d", 0.0828, 0.0375, 0.2761], ["O", "8d", 0.1445, 0.5381, 0.9227]], "relaxed_in": "r²SCAN", "starting_structure": "a measured one from the Crystallography Open Database"}, "ground_state": {"method": "r²SCAN", "program": "dft", "energy_above_hull_meV_per_atom": 41, "magnetic_order": "none"}, "notes_on_the_results": {"notes": ["Holes, whose edge lies at Γ: 2.26 mₑ along b, 26.9 along c and 52 along a, with a harmonic mean of 6.01. Their density-of-states mass, with all bands and valleys, is 6.84 mₑ. At the edge's own wavevector, the next band lies 0.05 eV lower. Among the states within 0.1 eV of the edge, that vertical distance falls to zero.", "The remaining notes are on the crystal's structure and ground state.", "The crystal's relaxation moved far from the starting structure."], "on_the_method": {"known_error": "We have no test on bands as narrow as its electrons' and holes', whose masses depend strongly on the functional, and whose real carriers often hop as small polarons."}}, "run_times": {"this_property": ["r²SCAN single point with band energies, 5 runs (44 atoms, 16 k-points): from 17 s (bands at 22 k-points) to 1.8 min (bands at 320 k-points) on 16 vCPUs (AMD EPYC), summing to 4.8 min.", "BoltzTraP2, band interpolation and Boltzmann transport (44 atoms, 8 bands, 136 irreducible k-points): 4 s on 4 vCPUs (AMD EPYC).", "Together these used 77 vCPU-minutes."]}}